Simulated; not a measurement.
{"formula": "LaPtCuAl5", "space_group": "Imm2", "property": "optical response and colour of a metal", "method": {"name": "r²SCAN", "program": "dft", "known_error": "In our tests on 21 metals, its reflectance near 633 nm missed the measured one by 4 percentage points in the median, but by 19 to 28 in copper, TiN and AuAl₂, and in an earlier test by 38 in VN."}, "notes": ["The spectrum is that of independent particles, without local fields or spin–orbit coupling. The free electrons' damping isn't calculated, but taken as 0.1 eV. The transitions between bands are smeared by 0.1 eV, and their lifetimes, which would smooth peaks and dips, are left out.", "A reflectance is a flat surface's at normal incidence, and the colour is that of its mirror reflection in daylight. They and ε are means over polarisations. The film is free-standing and has that mean ε, and the sunlight is AM1.5G. The sphere is far smaller than the wavelength, and a value for a range is a mean over photon energy.", "r²SCAN misplaces the f levels of La, so the transitions from or to them are unreliable.", "The lowest plasmon is taken as the first energy at which ε₁ rises through zero with an ε₂ under 2, or under 5 if that zero is sharp. The strongest peak of energy loss can lie far higher. Over 8 eV ε₁ often grazes zero, so the plasmon can be many eV wide, and another zero could have counted. Its energy hasn't been tested against measurement."], "structure": {"cell": {"a": 4.098, "b": 7.202, "c": 9.815}, "sites": [["La", "2a", 0, 0, 0], ["Pt", "2b", 0, 0.5, 0.2338], ["Cu", "2b", 0, 0.5, 0.7494], ["Al", "2b", 0, 0.5, 0.9883], ["Al", "4d", 0, 0.1873, 0.3434], ["Al", "4d", 0, 0.1883, 0.6486]], "relaxed_in": "r²SCAN", "starting_structure": "a calculated one from the Open Quantum Materials Database"}, "values": {"unscreened_plasma_energy_of_free_electrons_eV": 4.45, "least_unscreened_plasma_energy_over_polarisations_eV": 4.09, "polarisation_of_plasmon_and_onset": "along a", "lowest_plasmon_eV": 14.64, "interband_onset_eV": null, "reflectance_percent": {"450 nm": 60, "550 nm": 61, "633 nm": 58, "650 nm": 57}, "permittivity_at_633_nm": {"ε1": 3.3, "ε2": 29}, "interband_ε2": {"0.5 eV": 47, "0.75 eV": 29, "1 eV": 27, "1.25 eV": 26, "1.5 eV": 27, "2 eV": 29, "3 eV": 16, "5 eV": 7.8}, "colour_CIELAB": {"L*": 82, "a*": -3, "b*": 1, "C*": 3}, "sunlight_absorbed_by_an_opaque_piece_percent": 40, "daylight_through_a_10_nm_film_percent": 15, "width_of_hyperbolic_range_eV": 0.0, "absorption_of_a_small_sphere_in_water_um2_per_um3": {"400 to 700 nm": 12, "700 to 1350 nm": 4.7}, "mean_interband_ε2_from_800_to_2500_nm": 29}, "ground_state": {"method": "r²SCAN", "program": "dft", "energy_above_hull_meV_per_atom": 18, "magnetic_order": "none"}, "notes_on_the_results": {"notes": ["The free electrons' plasma energy is 4.45 eV (4.9 along a, 4.1 along b and 4.4 along c). The plasmon is given for light polarised along a, where the crystal conducts best. That polarisation's ε₁ first rises through zero at 1.25 eV, but with an ε₂ of 21 that is too damped to count as a plasmon. The lowest zero that is sharp, or has little loss, is the plasmon at 14.64 eV.", "For light polarised along a, the ε₂ of the transitions between bands is already over 1 at 0.3 eV, the lowest energy that is looked at, so no onset is given. A clear window, in which it stays under 1 just above the plasmon, is looked for only where the plasmon lies under 5 eV.", "At 633 nm, by axis, ε is 7.8 + 28i along a, −0.51 + 30i along b and 2.6 + 28i along c. Depending on the polarisation, it reflects 56% along a, 60% along b and 58% along c, a contrast of 4 points.", "The absorption of a small sphere of it in water has no strong, clear peak between 0.5 and 5 eV, but rises to 68 μm² per μm³ by 5 eV. The sphere's plasmon needs ε₁ near −3.5 and a small ε₂.", "From 0.85 eV to 1.30 eV, ε₁ is negative for one polarisation and positive for another, and that is the widest of several such stretches. But to count as hyperbolic it has to be larger in size than ε₂ in both, and no such range is 0.05 eV wide. Within that stretch it comes nearest at 1.01 eV, where ε is −11 + 26i along a, 10 + 25i along b and 3.0 + 36i along c."]}, "run_times": {"this_property": ["r²SCAN single point with independent-particle optics (8 atoms, 432 k-points, 216-point k-mesh for the optics, 93 bands, k·p interpolation between the k-points): 65 s on 4 vCPUs (AMD EPYC)."]}}